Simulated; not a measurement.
{"formula": "Sr2Ag3Zn4Al", "space_group": "P-4m2", "property": "relaxed structure and formation energy", "method": {"name": "r²SCAN", "program": "dft", "known_error": "On alloys and other crystals with few anions or none in our tests, it missed measured formation enthalpies by 0.05 eV per atom and volumes by 1.5% on average. Its competing phases and elements may have used any of our builds. Put on one zero, their energies agreed within 0.13 meV per atom in nine of ten, but about one magnetic run in fifty ended in another state."}, "notes": ["A learned potential took the relaxation's first steps, and DFT finished it. No distortion of lower symmetry was looked for, except any that an order of spins or orbitals brings, so the crystal may be unstable against one.", "The hull is built from a list of measured and predicted phases of these elements, in the same method. Most of those were relaxed by a learned potential and then loosely by DFT, which in a few left the potential's cell as it was.", "In our tests the cohesive energies of 22 transition metals missed by 0.4 eV per atom on average, and a compound carries its elements' errors in proportion.", "The states at the Fermi level are averaged over about 0.1 eV.", "A label such as Ag1 counts that element's sites, in the structure's order.", "The formation energy is relative to fcc Sr (ferromagnetic in r²SCAN, unlike the real metal; the moments lower that metal by about 8 meV per Sr atom), fcc Ag, hcp Zn and fcc Al.", "Our list of phases has no other structure of this formula, so none was compared."], "values": {"formation_energy_eV_per_atom": -0.218, "energy_above_hull_meV_per_atom": 56, "cohesive_energy_eV_per_atom": 2.39, "band_gap_eV": 0.0, "states_at_fermi_level_per_eV_per_atom": 0.52, "unenhanced_sommerfeld_coefficient_mJ_per_K2_per_mol_of_atoms": 1.24, "density_g_per_cm3": 6.1, "volume_Å3_per_atom": 21.42, "magnetic_order": "none", "dimensions_of_bonding": 3, "is_polar": false, "nearest_neighbours_Å": {"Ag–Zn": 2.63, "Zn–Al": 2.63, "Sr–Zn": 3.36}, "neighbours": {"Sr": "8 Zn (4 at 3.36 and 4 at 3.57 Å), 6 Ag (4 at 3.37 and 2 at 3.54 Å) and 2 Al at 3.54 Å", "Ag1": "4 Zn at 2.63 Å, 4 Al at 3.09 Å and 4 Sr at 3.54 Å [distorted cuboctahedron]", "Ag2": "5 Zn (1 at 2.64 and 4 at 2.65 Å) and 4 Sr at 3.37 Å", "Zn1 and Zn2": "4 Ag at 2.65 Å, 4 Zn at 3.09 Å and 4 Sr at 3.57 Å [distorted cuboctahedron]", "Zn3": "3 Ag (2 at 2.63 and 1 at 2.64 Å), 2 Al at 2.63 Å and 4 Sr at 3.36 Å", "Al": "4 Zn at 2.63 Å, 4 Ag at 3.09 Å and 4 Sr at 3.54 Å [distorted cuboctahedron]"}, "lowest_mixture_of_other_formulas": [{"formula": "SrZn5", "space_group": "Pnma", "share_of_atoms": 0.474, "formation_energy_eV_per_atom": -0.26, "structure_is_from": "the Materials Project"}, {"formula": "Sr2Ag6Al3", "space_group": "R-3c", "share_of_atoms": 0.347, "formation_energy_eV_per_atom": -0.286, "structure_is_by_analogy": true}, {"formula": "SrAg2", "space_group": "Imma", "share_of_atoms": 0.166, "formation_energy_eV_per_atom": -0.287, "structure_is_from": "the Materials Project"}, {"formula": "SrZn2Al2", "space_group": "I4/mmm", "share_of_atoms": 0.013, "formation_energy_eV_per_atom": -0.329, "structure_is_by_analogy": true}], "energy_above_that_mixture_meV_per_atom": 56}, "structure": {"cell": {"a": 4.375, "c": 11.192}, "sites": [["Sr", "2g", 0, 0.5, 0.2483], ["Ag", "1a", 0, 0, 0], ["Ag", "2g", 0, 0.5, 0.6331], ["Zn", "1c", 0.5, 0.5, 0.5], ["Zn", "1d", 0, 0, 0.5], ["Zn", "2g", 0, 0.5, 0.8693], ["Al", "1b", 0.5, 0.5, 0]], "relaxed_in": "r²SCAN", "before_relaxation": {"source": "a calculated one from the Alexandria database", "space_group": "P-4m2", "cell": {"a": 4.431, "c": 11.272}, "sites": [["Sr", "2g", 0, 0.5, 0.2472], ["Ag", "1a", 0, 0, 0], ["Ag", "2g", 0, 0.5, 0.6347], ["Zn", "1c", 0.5, 0.5, 0.5], ["Zn", "1d", 0, 0, 0.5], ["Zn", "2g", 0, 0.5, 0.8697], ["Al", "1b", 0.5, 0.5, 0]]}}, "notes_on_the_results": {"notes": ["No lower state came from starting with parallel spins."]}, "run_times": {"relaxation_and_ground_state": ["The learned potential PET-MAD, first guess at the structure, which DFT may not use (10 atoms): 10 s on 4 vCPUs (AMD EPYC).", "r²SCAN single point, 5 runs (10 atoms): from 17 s (144 k-points, light settings) to 35 s (384 k-points) on 4 vCPUs, summing to 2.2 min.", "r²SCAN relaxation, 2 runs (10 atoms): 14 s (196 k-points, 5 steps) and 19 s (384 k-points, 6 steps) on 16 vCPUs (AMD EPYC).", "r²SCAN single point with band energies (10 atoms, 200 k-points, bands at 121 k-points): 15 s on 16 vCPUs (AMD EPYC).", "Together these used 22 vCPU-minutes."]}}